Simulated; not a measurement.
{"formula": "Cs2TlGdF6", "space_group": "Fm-3m", "property": "band gap", "method": {"name": "HSE06, without phonons or spin–orbit coupling, but for the values that name the coupling", "program": "dft", "known_error": "In our tests on ten ionic halides to which it gave 4 to 6 eV, HSE06 was 1.1 to 2.6 eV narrower than the measured band gap."}, "notes": ["The least direct gap is taken within one spin.", "HSE06's band edges were sought on its k-mesh, at points where the ground state's bands lie at or near their edges, and where its own levels pointed to a narrower gap. So a place that symmetry doesn't fix is usually taken from those bands, and is only rough.", "That is with the moments along c, and is only an estimate, since a magnet's band edges may be other states in the two methods.", "Coordinates of k are in the reciprocal axes of the conventional cell.", "The remaining notes are on the crystal's structure and ground state.", "r²SCAN can choose the wrong magnetic order, or give one to a crystal that really has none."], "caution": "The crystal's structure or ground state is in some doubt; see the notes after the results.", "values": {"band_gap_eV": 5.87, "gap_type": "indirect", "valence_top_at": "L", "conduction_bottom_at": "near k = (0.67, 0, 0)", "least_direct_gap_eV": 6.1, "least_direct_gap_at": "L", "band_gap_with_spin_orbit_eV": 5.76}, "structure": {"cell": {"a": 9.724}, "sites": [["Cs", "8c", 0.25, 0.25, 0.25], ["Tl", "4a", 0, 0, 0], ["Gd", "4b", 0.5, 0.5, 0.5], ["F", "24e", 0.273, 0, 0]], "relaxed_in": "r²SCAN", "starting_structure": "a guess, made by putting other elements into another crystal's structure, and relaxing or resizing it with learned potentials"}, "ground_state": {"method": "r²SCAN", "program": "dft", "energy_above_hull_meV_per_atom": 36, "band_gap_eV": 4.89, "band_gap_with_spin_orbit_eV": 4.78, "magnetic_order": "ferromagnetic", "kind_of_order_is_decided_in_this_method": false}, "notes_on_the_results": {"notes": ["Both edges belong to the majority spin.", "The gap with spin–orbit coupling is HSE06's, less the 0.11 eV that the coupling takes from the gap in r²SCAN on this structure.", "The remaining notes are on the crystal's structure and ground state.", "The magnetic order is undecided, since the lowest states are too close to rank with confidence.", "The gap depends on the order: in r²SCAN and on the same k-points, another state, with opposed spins and no net moment, has a gap that is 0.07 eV wider."]}, "run_times": {"this_property": ["HSE06 single point with band energies (10 atoms, 3×3×3 k-mesh, bands at 4 k-points, spin-polarised): 27 s on 16 vCPUs (Intel Xeon)."]}}